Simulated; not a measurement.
{"material": "an amorphous solid of 12.1% Na₂O, 13.5% K₂O, 15.9% BaO, 4.3% Al₂O₃, 54.2% P₂O₅ by moles", "nominal_atomic_percent": {"Al": 1.69, "Ba": 3.13, "K": 5.31, "Na": 4.75, "O": 63.86, "P": 21.27}, "how_its_cells_were_made": "The learned potential PET-MAD-S 1.6 cooled 6 melts of about 101 atoms (starting temperature 2800 to 3200 K) at 61 to 71 K/ps, with its pressure corrected to DFT's, to 45% of their starting temperature, and then to 300 K in a few ps. VASP, in r²SCAN+rVV10 without spin, then relaxed each glass's atoms and volume at 0 K. Springs kept the hot anions from pairing. So fast a quench leaves more disorder than a real glass has, and the composition may really crystallise or unmix.", "cell": "Number 5 of 6. One cell's values scatter about the glass's.", "atoms_in_the_cell": {"Al": 2, "Ba": 3, "K": 5, "Na": 5, "O": 66, "P": 22}, "structure": {"method": "A learned potential's quench, last relaxed in r²SCAN+rVV10 by our DFT code.", "cubic_cell_side_angstrom": 11.422, "positions_angstrom": {"Al": [[0.15, 8.66, 3.68], [3.87, 1.19, 6.61]], "Ba": [[8.74, 3.11, 1.61], [3.37, 4.42, 0.51], [9.8, 6.16, 9.94]], "K": [[5.69, 4.72, 3.31], [4.27, 7.98, 8.77], [11.39, 0.01, 5.37], [6.19, 9.07, 3.85], [8.19, 9.97, 7.62]], "Na": [[3.44, 0.15, 10.36], [9.64, 9.65, 11.14], [1.0, 0.55, 1.08], [9.65, 2.81, 8.1], [6.55, 8.98, 0.47]], "O": [[0.89, 6.8, 6.85], [1.69, 4.63, 7.51], [11.12, 2.64, 6.24], [11.03, 1.4, 9.57], [10.42, 6.12, 5.4], [2.4, 6.82, 10.25], [2.2, 8.39, 0.82], [3.47, 4.17, 9.28], [8.89, 0.51, 3.05], [3.43, 0.19, 8.19], [10.05, 7.53, 7.55], [3.94, 1.72, 0.37], [6.08, 1.0, 9.6], [0.14, 8.01, 10.81], [3.41, 6.42, 6.86], [1.92, 5.25, 5.14], [6.1, 0.39, 0.56], [1.3, 10.02, 3.41], [8.12, 6.24, 6.09], [8.26, 9.76, 1.87], [10.99, 7.53, 2.38], [10.15, 9.8, 3.55], [3.44, 3.01, 2.99], [1.06, 2.6, 11.34], [1.12, 6.22, 0.83], [9.16, 1.51, 5.33], [11.1, 8.51, 5.45], [0.86, 11.42, 7.93], [7.37, 11.23, 4.96], [6.11, 3.18, 8.48], [7.48, 10.47, 10.38], [3.8, 9.97, 4.11], [10.26, 5.35, 1.26], [9.1, 4.01, 5.68], [7.29, 2.21, 3.83], [7.95, 1.43, 7.96], [4.93, 1.0, 2.59], [6.07, 5.42, 9.55], [1.19, 11.04, 10.41], [2.47, 0.09, 6.08], [5.6, 5.82, 0.56], [2.31, 9.36, 7.58], [8.19, 1.46, 11.01], [1.58, 7.48, 4.02], [7.85, 4.81, 11.26], [4.08, 9.55, 10.97], [6.01, 2.87, 1.23], [10.42, 11.01, 1.36], [4.62, 8.42, 1.74], [8.59, 5.49, 3.67], [10.36, 10.46, 9.2], [7.39, 7.21, 10.76], [3.07, 10.43, 1.68], [10.46, 3.01, 3.74], [5.87, 6.63, 5.03], [5.59, 1.16, 7.15], [3.19, 5.77, 2.97], [11.0, 3.86, 9.67], [4.31, 1.58, 4.92], [1.59, 2.57, 8.84], [6.54, 7.72, 7.29], [0.67, 5.36, 3.04], [8.21, 4.6, 8.4], [2.56, 0.68, 3.32], [3.32, 2.81, 7.11], [6.11, 5.19, 7.09]], "P": [[6.52, 1.65, 8.21], [2.65, 3.55, 8.23], [0.16, 11.28, 9.36], [3.81, 1.68, 3.51], [11.34, 6.14, 1.88], [2.11, 5.84, 6.59], [1.45, 7.44, 11.21], [6.74, 4.62, 8.42], [7.15, 0.45, 10.73], [10.11, 2.8, 5.16], [0.45, 2.69, 9.98], [7.99, 0.98, 4.31], [6.53, 6.59, 6.34], [9.43, 10.53, 2.4], [5.23, 1.62, 1.13], [9.0, 5.46, 5.08], [2.31, 10.82, 7.47], [1.97, 6.05, 3.74], [3.63, 9.12, 0.9], [10.9, 7.33, 6.37], [2.74, 10.49, 3.26], [6.78, 5.85, 11.06]]}}, "density": {"method": "The volume that VASP's r²SCAN+rVV10 gave after the learned potential's quench.", "known_error": "It was 4% from the measured density (root mean square) in 45 oxide glasses and dense films.", "g_per_cm3": 2.8}, "thermal_conductivity": {"method": "Calculated by the harmonic theory of Allen and Feldman, in r²SCAN+rVV10 without spin, by our plane-wave PAW DFT code. That relaxed the cell's atoms again at its volume, to 0.003 eV/Å, and found its force constants by perturbation theory, at 500 eV and Γ. They were interpolated to 4×4×4 wavevectors, with the long-ranged forces of the Born charges. A mode's diffusivity sums its couplings to the others by the heat flux, and we gave that sum's delta function a Gaussian's standard deviation of 1.3 meV, which is four spacings of the lower half of the modes. The modes have Bose–Einstein statistics, and the structure is frozen at every temperature. Anharmonicity, the long free paths of sound waves, any electrons' heat and a film's interfaces are left out.", "known_error": "It usually reads low, and it failed its check on films. For about 55 bulk oxide glasses at room temperature, it gave a median 0.8 of the measured value, and 0.65 to 1.1 for eight in ten. About a quarter of those were measured as diffusivities, which we multiplied by our own heat capacities. For 19 oxide and nitride films the median was 0.8 too, but that range was 0.5 to 1.6, and it predicted the changes between one laboratory's films no better than assuming none. In–Zn and In–Ga–Zn oxides read 0.45 to 0.75, and no oxide of Hf or Zr could be checked. Other temperatures are nearly unchecked, and the cold values can be much lower still, as Si₃N₄'s was at 100 K.", "at_300_k_w_per_m_k": 0.422, "along_x_y_and_z_at_300_k_w_per_m_k": [0.383, 0.422, 0.462], "by_temperature_w_per_m_k": {"100 K": 0.273, "150 K": 0.33, "200 K": 0.37, "250 K": 0.399, "300 K": 0.422, "400 K": 0.456, "500 K": 0.479, "600 K": 0.495}}, "dielectric_response": {"method": "Perturbation theory in r²SCAN+rVV10 by our DFT code, on a shifted 2×2×2 mesh, with the ions' part from the harmonic modes at Γ. One soft mode can dominate that part in a cell.", "known_error": "These weren't themselves checked against measurements. In 356 oxide cells both constants were a median 2% above those of a method in VASP, whose static constant erred by about 25% against measured oxides. That one was 1.6 to 1.8 times too high for five of nine films with much La or Zr, and only 0.4 to 0.6 of the four highest measured constants, those of Nb₂O₅, SrTa₂O₆, LaLuO₃ and a bismuth borate.", "electronic_dielectric_constant": 2.32, "static_dielectric_constant": 5.92, "mean_born_charges_e": {"Al": 3.03, "Ba": 2.65, "K": 1.23, "Na": 1.09, "O": -1.49, "P": 3.31}}, "run_times": ["r²SCAN+rVV10 relaxation, perturbation theory with a field and Allen–Feldman sums in our DFT code (103 atoms): 542 s on 16 vCPUs (AMD EPYC)."]}